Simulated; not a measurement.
{"formula": "CeHf3O8", "space_group": "P1", "property": "point defect", "of": {"defect": "interstitial H"}, "method": {"name": "r²SCAN supercell at one k-point, searched from several starting structures in PBEsol, corrected for its size, and set against HSE06's band edges", "program": "VASP 6.6.1, with our DFT code for the band edges and the permittivity, and pydefect 0.10.1 for the correction", "known_error": "This sort of defect wasn't checked systematically, but donors' levels deeper than 0.1 eV were 0.4 eV from measured ones on average, and anion vacancies' 0.6 eV; formation energies were 0.5 eV off for Schottky and Frenkel pairs, nearly all in halides, and a like calculation of neutral oxygen vacancies was 0.8 eV off."}, "notes": ["Charges from +1 to −1 were calculated, in a supercell of 96 atoms whose images lie 10.6 Å apart. There, at one mean-value k-point, away from Γ, VASP relaxed eleven defect structures with PBEsol, and then, with r²SCAN, the best at each charge that the defect held. A relaxation stops, often at its first step in the second functional, once it is predicted to gain under 4 meV more in the first or 8 meV in the second, and that gain is counted. One that runs out of steps may have up to 50 meV left. The size correction (after Kumagai and Oba) uses a static permittivity of 25 to 32 by axis.", "The band edges are HSE06's, by our DFT code, 3.7 eV apart. Aligned by the mean electrostatic potential, HSE06's valence-band top lies 0.66 eV below r²SCAN's, and its conduction-band bottom 0.85 eV above r²SCAN's, whose gap is 2.15 eV with the supercell's settings. These values leave out spin–orbit coupling, which narrows the ground state's gap by 0.12 eV. Unless it is said below, a deep level stays put while those edges move, so its depth changes by that edge's shift.", "Only its likeliest places were calculated, so a lower one may have been missed. Only the nearest neighbours are listed, so longer bonds may be left out.", "The remaining notes are on the crystal's structure and ground state.", "The gap in r²SCAN is typically 20 to 30% too narrow, by our tests.", "With spin–orbit coupling a gap in r²SCAN is usually too narrow, so it needn't be nearer the real one than the gap without."], "caution": "Some of these results are doubtful; see the notes after them.", "structure": {"cell": {"a": 5.154, "b": 5.175, "c": 5.311, "alpha": 91.42, "beta": 90.39, "gamma": 91.58}, "sites": [["Ce", "1a", 0, 0, 0], ["Hf", "1a", 0.0246, 0.5139, 0.4563], ["Hf", "1a", 0.4815, 0.5132, 0.9538], ["Hf", "1a", 0.4838, 0.0194, 0.513], ["O", "1a", 0.2192, 0.2694, 0.705], ["O", "1a", 0.244, 0.7559, 0.74], ["O", "1a", 0.2951, 0.7592, 0.2535], ["O", "1a", 0.2996, 0.2706, 0.2233], ["O", "1a", 0.6626, 0.1782, 0.8456], ["O", "1a", 0.7218, 0.6904, 0.6495], ["O", "1a", 0.8116, 0.6293, 0.1434], ["O", "1a", 0.8166, 0.1615, 0.365]], "relaxed_in": "r²SCAN", "starting_structure": "an ordered model of a disordered alloy, made by putting other elements into a structure from the Materials Project or the Crystallography Open Database and relaxing it with the learned potential PET-OMat"}, "values": {"stable_charges": null, "transition_levels": null, "formation_energy_with_fermi_level_at_valence_band_top_eV": null, "formation_energy_with_fermi_level_in_mid_gap_eV": null}, "ground_state": {"method": "r²SCAN", "program": "our DFT code", "energy_above_hull_meV_per_atom": 56, "magnetic_order": "none"}, "notes_on_the_results": {"notes": ["The defect's levels aren't settled, since at a charge of 0 and −1 a run didn't finish or didn't settle.", "The study goes on without counting those runs of the defect, so none of the numbers below is settled. As the Fermi level rises through the gap, the defect's charge goes from +1 to 0. (+1/0) lies 2.87 eV above the valence-band top and 0.79 eV below the conduction-band bottom: its electron traps itself on a single Ce (one with 8 O neighbours). That comes from the closed shell's own orbital, counted from the band edge, which avoids the self-interaction that spreads such a carrier. This level moves with that edge, so HSE06's shift is no part of its depth.", "At a charge of +1, it has 1 O at 0.97 Å. At a charge of 0 the defect has the trapped electron. 97% of its orbital is on one Ce. The Ce's 8 bonds to O, of 2.14 to 2.65 Å, lengthen by between 0.01 and 0.09 Å.", "Formation energy, not settled: −0.01 eV with the Fermi level in mid-gap (−1.84 eV at the valence-band top and 1.03 eV at the conduction-band bottom), under the conditions of growth that favour the defect most, with a chemical potential, counted from the element at 0 K, of −0.71 eV for H, in equilibrium with H₂ gas at 1000 K and 1 bar. Steam and other gaseous compounds are counted only as solids at 0 K, so in a crystal that hydrogen reduces easily the true energy is higher. Where the energy is below zero, the defect would form until it had moved the Fermi level. From H₂ gas at 1000 K and 1 bar, whatever else that would form, H⁺ costs −1.84 eV with the Fermi level at the valence-band top.", "At a charge of 0 the defect can capture a hole from the valence-band top, which frees 2.87 eV. Its luminescence isn't settled, since its levels aren't, so these numbers are only for information. The atoms then move, by 1.3 amu^½ Å in mass-weighted distance, and give 0.61 eV to phonons, so the emission peaks at 2.26 eV. Of that relaxation, 0.26 eV is the correction for the cell's size, mostly for the ions' polarisation beyond it. The motion and its forces are only those within the cell. By the forces that set off that motion, the phonons' mean energy is 68 meV, and so the Huang–Rhys factor is 8.8. That makes the band 0.48 eV wide at half its height in the cold, and 0.51 eV at 300 K. The two states' parabolas cross 2.1 eV up, which is the classical barrier to capture without light. Any error in HSE06's gap passes into these energies.", "At a charge of 0 and −1 at least one starting structure didn't settle, or rearranged the whole cell, and is left out. Much of the conduction-band bottom lies on Ce, whose 4f levels r²SCAN misplaces, so the defect's levels are less sure than usual."]}, "run_times": {"this_property": ["Our DFT code, r²SCAN single point (12 atoms, 72 k-points): 21 s on 4 vCPUs (AMD EPYC).", "Our DFT code, HSE06 single point with band energies (12 atoms, 72 k-points, bands at 3 k-points): 1.7 min on 16 vCPUs (AMD EPYC).", "Our DFT code, r²SCAN single point with band energies (12 atoms, 128 k-points, bands at 4 k-points): 43 s on 4 vCPUs (AMD EPYC).", "Our DFT code, r²SCAN DFPT Γ-point phonons, permittivity and Born charges with their ground state (12 atoms, 108 k-points, 144-point k-mesh for the field's response in a reduced basis): 17 min on 16 vCPUs (AMD EPYC).", "pydefect, finite-size charge corrections, 18 runs: 2 to 3 s each on 4 vCPUs, summing to 43 s.", "Its runs, timed or not, include those on the perfect crystal, and any on an element, but not those behind its hull of competing phases."]}}